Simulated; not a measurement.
{"formula": "KNaCuCl3", "space_group": "Cmcm", "property": "Bader charges", "method": {"name": "r²SCAN, with Bader's analysis of the density", "program": "our DFT code", "known_error": "In our tests on over 100 crystals, our DFT code's and VASP's mean charges of an element differed by 0.01 e in the median, and by about 0.3 e at most, in perchlorates, where our DFT code's match a calculation with all the electrons."}, "notes": ["A Bader charge is not an oxidation state: in a salt it's usually smaller, and in an alloy it also counts how the atoms share the space.", "Our own script averages the atoms' charges, and gives any maximum of the density on a bond between two like atoms of a non-metal or metalloid to those atoms.", "The remaining notes are on the crystal's structure and ground state.", "r²SCAN binds monovalent Cu in halides too weakly against divalent Cu and the metal, by 0.3 to 0.5 eV for each Cu atom in our tests against measurement. So it makes the real CuCl, CuBr and CuI unstable, and halides with less Cu too stable.", "r²SCAN puts Cu's and Ag's filled d levels too high, so such a compound's gap is typically 1 to 2 eV too narrow, and can close."], "structure": {"cell": {"a": 4, "b": 13.457, "c": 10.5}, "sites": [["K", "4c", 0, 0.2548, 0.25], ["Na", "4a", 0, 0, 0], ["Cu", "4c", 0, 0.5364, 0.25], ["Cl", "4c", 0, 0.9383, 0.25], ["Cl", "8f", 0, 0.367, 0.5697]], "relaxed_in": "r²SCAN", "starting_structure": "a calculated one from the Alexandria database"}, "values": {"mean_charges_e": {"K": 0.87, "Na": 0.88, "Cu": 0.58, "Cl": -0.78}, "mean_basin_volumes_Å3": {"K": 21.3, "Na": 8.8, "Cu": 14.6, "Cl": 32.2}}, "ground_state": {"method": "r²SCAN", "program": "our DFT code", "energy_above_hull_meV_per_atom": 17, "magnetic_order": "none"}, "run_times": {"this_property": ["Our DFT code, r²SCAN single point with Bader charges (12 atoms, 144 k-points): 18 s on 4 vCPUs (AMD EPYC)."]}}